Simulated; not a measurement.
{"formula": "Mg2Ge", "space_group": "Fm-3m", "property": "sound speeds, the Debye temperature, and rough estimates of the thermal conductivity", "method": {"name": "Christoffel's equation for sound, starting from the crystal as relaxed in rev-vdW-DF2", "program": "VASP 6.6.1", "run_in": "rev-vdW-DF2", "by_quantity": ["Debye temperature, longitudinal speed of sound, transverse speed of sound: rev-vdW-DF2, from the elastic constants"], "in_general": "The elastic constants, from strained cells in the ground state's own method, give the speeds and the Debye temperature. Cahill's model gives the conductivity of a glass, and Slack's formula a rough one for the crystal, with no scattering calculated and the anharmonicity guessed from Poisson's ratio. In our test on 51 measured crystals, with r²SCAN's elastic constants, Slack's was typically off by a factor of 2.6, either way. The ground state's own program gives the stresses. Our own scripts fit the elastic constants to them, and apply the published formulas."}, "values": {"longitudinal_sound_speed_of_a_polycrystal_in_km/s": 5.96, "shear_sound_speed_of_a_polycrystal_in_km/s": 3.77, "Debye_mean_of_the_sound_speeds_in_km/s": 4.14, "highest_sound_speed_in_any_direction_in_km/s": 5.99, "lowest_sound_speed_in_any_direction_in_km/s": 3.74, "acoustic_impedance_of_a_polycrystal_in_MRayl": 18.5, "Debye_temperature_from_the_elastic_constants_in_K": 443, "least_lattice_thermal_conductivity_at_300_K_by_Cahill's_model_in_W/(m_K)": 0.86, "lattice_thermal_conductivity_at_300_K_by_Slack's_formula_in_W/(m_K)": 38.2}, "structure": {"cell": {"a": 6.382}, "sites": [["Mg", "8c", 0.25, 0.25, 0.25], ["Ge", "4a", 0, 0, 0]], "relaxed_in": "rev-vdW-DF2", "starting_structure": "a measured one from the Crystallography Open Database"}, "notes_on_the_results": {"notes": ["Sound, from the elastic constants by VASP's rev-vdW-DF2: in a polycrystal 5.96 km/s lengthwise and 3.77 in shear, from a bulk modulus of 51.5 GPa, a shear modulus of 43.9 GPa and a density of 3.10 g/cm³. Its acoustic impedance is 18.5 MRayl.", "The three waves' speeds in km/s are 5.99, 3.74 and 3.74 along a. Over all directions they range from 3.74 to 5.99.", "Debye temperature: 443 K, from a mean speed of 4.14 km/s, which is over the single crystal's directions and weights the slowest waves most.", "Cahill's model gives 0.86 W/(m K) at 300 K for the conductivity that its lattice would have as a glass, which is roughly the least that it could have.", "Slack's formula gives 38 W/(m K) at 300 K, for 3 atoms in the primitive cell and a Grüneisen parameter of 1.17, which is only guessed from Poisson's ratio, 0.17. No scattering of phonons was calculated."]}, "run_times": {"this_calculation": ["The learned potential PET-OMat, finite-difference Hessian to precondition DFT's relaxation, 2 runs (3 atoms): 8 s each on 4 vCPUs (AMD EPYC).", "VASP, rev-vdW-DF2 relaxation in a fixed cell for the elastic constants, 2 runs (3 atoms, 16×16×16 k-mesh, 2 steps): 3.0 to 3.2 min each on 16 vCPUs (AMD EPYC).", "Together these used 99 vCPU-minutes."]}}